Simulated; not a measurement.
{"formula": "Gd2W4O15", "space_group": "P2_1/c", "property": "magnetic ground state among collinear orders", "method": {"name": "r²SCAN", "program": "dft", "known_error": "On compounds whose moments are Gd's in our tests, it told rightly whether a magnet has a net moment or is an antiferromagnet in 74 of 88, and gave a net moment to 14 of the 68 antiferromagnets. Its competing phases and elements may have used one too. Put on one zero, their energies agreed within 0.13 meV per atom in nine of ten, but about one magnetic run in fifty ended in another state."}, "notes": ["The moments are spins alone, and a site's is that within a sphere whose radius is about 0.4 of its atom's shortest bond.", "The values with spin–orbit coupling rest on a further run, with no atom moved and the spins started along c. All the others leave it out.", "In a wide-gap oxide of Ti, V, Nb, Ta, Mo or W, the gap in r²SCAN is typically 0 to 15% below the measured edge of absorption, by our tests."], "caution": "Some of these results are doubtful; see the notes after them.", "structure": {"cell": {"a": 6.79, "b": 9.753, "c": 10.765, "beta": 105.64}, "sites": [["Gd", "4e", 0.2893, 0.0239, 0.7234], ["W", "4e", 0.1137, 0.0971, 0.1534], ["W", "4e", 0.4172, 0.7456, 0.9887], ["O", "2a", 0, 0, 0], ["O", "4e", 0.0567, 0.03, 0.2919], ["O", "4e", 0.1104, 0.2227, 0.6469], ["O", "4e", 0.2463, 0.6336, 0.3862], ["O", "4e", 0.2833, 0.6546, 0.0824], ["O", "4e", 0.3749, 0.0584, 0.1783], ["O", "4e", 0.3789, 0.1664, 0.9031], ["O", "4e", 0.4837, 0.1296, 0.6049]], "relaxed_in": "r²SCAN", "starting_structure": "a calculated one from the Materials Project"}, "values": {"magnetic_order": "antiferromagnetic", "kind_of_order_is_decided_in_this_method": false, "net_moment_μB_per_formula_unit": 0.0, "site_moments_μB": {"Gd": [6.87, -6.87]}, "with_spin_orbit": {"sizes_of_spin_moments_μB": {"Gd": 6.84}}, "without_it_on_the_same_k_points": {"sizes_of_spin_moments_μB": {"Gd": 6.87}}, "list_of_orders": [{"order": "spins opposed in none of the Gd–Gd pairs at 5.35 Å, all at 5.60 Å and all at 5.89 Å", "energy_meV_per_magnetic_atom": -0.1}, {"order": "the ground state's order (spins opposed in all of the Gd–Gd pairs at 5.35 Å, all at 5.60 Å and all at 5.89 Å)", "energy_meV_per_magnetic_atom": -0.1}, {"order": "spins opposed in all of the Gd–Gd pairs at 5.35 Å, all at 5.60 Å and none at 5.89 Å", "energy_meV_per_magnetic_atom": -0.1}, {"order": "spins opposed in none of the Gd–Gd pairs at 5.35 Å, all at 5.60 Å and none at 5.89 Å", "energy_meV_per_magnetic_atom": -0.1}, {"order": "parallel spins", "energy_meV_per_magnetic_atom": 0}]}, "ground_state": {"method": "r²SCAN", "program": "dft", "energy_above_hull_meV_per_atom": 24}, "notes_on_the_results": {"notes": ["By their coarse meshes of k-points, the list's energies can be several meV off.", "The lowest orders that were compared lie within 1 meV per magnetic atom of each other, so in this method the crystal would order only below about 10 K, if at all, unless other pairs of spins couple more strongly.", "The magnetic order is undecided, since the lowest states are too close to rank with confidence. One of them has a net moment of 7.0 μB per formula unit, and the values are for another. Spins are opposed in all of the Gd–Gd pairs at 5.35 Å and in all at 5.60 Å. The spins form alternating (011) layers, 3.2 to 3.9 Å apart.", "This is the lowest state found from 13 collinear starts. The list's distances and energies, per Gd, are from rougher runs with fewer k-points, on the structure relaxed from parallel spins. With the full k-points, and relaxed only where that promised a gain, this state lies 0.1 meV per Gd below parallel spins. Relaxing this order promised next to no gain, so its structure is the one to which the parallel start relaxed. The list leaves out further states, from −0.1 up."]}}